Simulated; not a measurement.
{"formula": "C10H18BrNO4S", "space_group": "P2_1", "property": "relaxed structure and formation energy", "method": {"name": "r²SCAN+rVV10", "program": "dft", "known_error": "On molecular and organic crystals with hydrogen in our tests, none with a Hubbard U, it put 14 formation energies 0.1 eV per atom below their measured enthalpies, and made volumes 5% too small, on average. Its competing phases and elements may have used any of our builds. Put on one zero, their energies agreed within 0.13 meV per atom in nine of ten, but about one magnetic run in fifty ended in another state."}, "notes": ["The hull is built from a list of measured and predicted phases of these elements, in the same method. Most of those were relaxed by a learned potential and then loosely by DFT, which in a few left the potential's cell as it was.", "The formation energy leaves out zero-point energy, which matters with so much hydrogen, and in our tests those of compounds rich in N–H bonds lay 0.06 to 0.19 eV per atom below their measured enthalpies.", "The cohesive energy is relative to free atoms, and not to free molecules.", "An organic compound can lie far above the hull and still keep, since its bonds change only over high barriers.", "The groups are judged by their atoms' distances, and leave out bonds to metals.", "A label such as C1 counts that element's sites, in the structure's order.", "The formation energy is relative to graphite, H₂ molecules, O₂ molecules, N₂ molecules, orthorhombic S₈ and solid Br₂.", "Our list of phases has no other structure of this formula, so none was compared.", "In a crystal of molecules, the gap in r²SCAN+rVV10 was typically 35 to 45% narrower than by G₀W₀ in our tests."], "structure": {"cell": {"a": 7.188, "b": 6.941, "c": 12.831, "beta": 103.94}, "sites": [["C", "2a", 0.0214, 0, 0.2881], ["C", "2a", 0.0325, 0.7136, 0.7281], ["C", "2a", 0.1356, 0.9198, 0.2077], ["C", "2a", 0.1559, 0.386, 0.7029], ["C", "2a", 0.1677, 0.028, 0.4982], ["C", "2a", 0.186, 0.7193, 0.2551], ["C", "2a", 0.1909, 0.9675, 0.3895], ["C", "2a", 0.224, 0.754, 0.3764], ["C", "2a", 0.316, 0.0455, 0.2328], ["C", "2a", 0.3644, 0.0625, 0.3563], ["H", "2a", 0.041, 0.964, 0.5172], ["H", "2a", 0.0604, 0.9174, 0.1232], ["H", "2a", 0.0682, 0.6183, 0.2287], ["H", "2a", 0.0922, 0.3088, 0.2909], ["H", "2a", 0.1265, 0.7539, 0.6761], ["H", "2a", 0.1282, 0.2334, 0.6863], ["H", "2a", 0.1546, 0.1845, 0.5016], ["H", "2a", 0.198, 0.2968, 0.034], ["H", "2a", 0.2115, 0.4454, 0.6375], ["H", "2a", 0.2698, 0.3968, 0.7756], ["H", "2a", 0.271, 0.1851, 0.9354], ["H", "2a", 0.2937, 0.9858, 0.5604], ["H", "2a", 0.2851, 0.1867, 0.1961], ["H", "2a", 0.3116, 0.4256, 0.9576], ["H", "2a", 0.3776, 0.2123, 0.3836], ["H", "2a", 0.4352, 0.26, 0.0435], ["H", "2a", 0.4314, 0.9825, 0.2027], ["H", "2a", 0.4983, -0.0079, 0.396], ["O", "2a", 0.0304, 0.7695, 0.9314], ["O", "2a", 0.2205, 0.9839, 0.8466], ["O", "2a", 0.2679, 0.6329, 0.4456], ["O", "2a", 0.3279, 0.6571, 0.8943], ["N", "2a", 0.3043, 0.2926, 0.9927], ["S", "2a", 0.1605, 0.7855, 0.8605], ["Br", "2a", 0.4059, 0.5928, 0.2186]], "relaxed_in": "r²SCAN+rVV10", "before_relaxation": {"source": "a measured one from the Crystallography Open Database", "space_group": "P2_1", "cell": {"a": 7.245, "b": 7.005, "c": 13.243, "beta": 104.7}, "sites": [["C", "2a", 0.0246, 0, 0.2846], ["C", "2a", 0.0311, 0.7115, 0.7339], ["C", "2a", 0.1403, 0.9177, 0.2101], ["C", "2a", 0.1514, 0.3863, 0.7067], ["C", "2a", 0.1682, 0.0325, 0.4888], ["C", "2a", 0.1903, 0.7197, 0.2582], ["C", "2a", 0.1933, 0.9718, 0.3852], ["C", "2a", 0.2281, 0.7604, 0.3752], ["C", "2a", 0.3198, 0.0414, 0.2353], ["C", "2a", 0.3649, 0.0672, 0.3538], ["H", "2a", 0.058, 0.9706, 0.5015], ["H", "2a", 0.0712, 0.9164, 0.1362], ["H", "2a", 0.0776, 0.6375, 0.2371], ["H", "2a", 0.0845, 0.2874, 0.2855], ["H", "2a", 0.1092, 0.7462, 0.6871], ["H", "2a", 0.1142, 0.2582, 0.685], ["H", "2a", 0.1512, 0.1684, 0.4892], ["H", "2a", 0.206, 0.2864, 0.028], ["H", "2a", 0.2075, 0.4458, 0.6563], ["H", "2a", 0.2427, 0.3836, 0.7734], ["H", "2a", 0.275, 0.1874, 0.945], ["H", "2a", 0.2792, 0.9976, 0.5425], ["H", "2a", 0.2961, 0.1635, 0.1999], ["H", "2a", 0.306, 0.3964, 0.961], ["H", "2a", 0.3741, 0.2014, 0.3723], ["H", "2a", 0.414, 0.2614, 0.043], ["H", "2a", 0.424, 0.9779, 0.2152], ["H", "2a", 0.4838, 0.0046, 0.3879], ["O", "2a", 0.0283, 0.7611, 0.9297], ["O", "2a", 0.2216, 0.9707, 0.8541], ["O", "2a", 0.2732, 0.6431, 0.4432], ["O", "2a", 0.3199, 0.6474, 0.8971], ["N", "2a", 0.3032, 0.282, 0.9952], ["S", "2a", 0.158, 0.7765, 0.8643], ["Br", "2a", 0.4055, 0.5916, 0.2248]]}}, "values": {"formation_energy_eV_per_atom": -0.369, "energy_above_hull_meV_per_atom": 155, "cohesive_energy_eV_per_atom": 4.37, "band_gap_eV": 3.71, "gap_is_direct": false, "least_direct_gap_eV": 3.79, "density_g_per_cm3": 1.75, "volume_Å3_per_atom": 8.88, "magnetic_order": "none", "covalent_groups_of_non_metals_per_formula_unit": {"C10H14BrO4S": 1, "NH4": 1}, "dimensions_of_bonding": 0, "is_polar": true, "nearest_neighbours_Å": {"H–N": 1.03, "C–H": 1.09, "C–O": 1.21, "O–S": 1.46, "C–C": 1.5, "C–Br": 1.96}, "neighbours": {"C1 and C7": "4 C at 1.50 to 1.57 Å", "C2": "2 H at 1.09 Å (108° apart), 1 C at 1.53 Å and 1 S at 1.80 Å (C–C–S 117°)", "C3": "1 H at 1.09 Å and 3 C (2 at 1.53 and 1 at 1.57 Å)", "C4 and C5": "3 H at 1.09 Å and 1 C at 1.50 to 1.53 Å", "C6": "1 H at 1.09 Å, 2 C at 1.53 Å (C–C–C 103°) and 1 Br at 1.96 Å", "C8": "1 O at 1.21 Å and 2 C at 1.52 and 1.53 Å", "C9 and C10": "2 H at 1.09 Å (106 to 108° apart) and 2 C at 1.53 to 1.56 Å (C–C–C 103 to 105°)", "H1, H2, H3, H4, H5, H6, H7, H9, H10, H12, H13, H15, H17 and H18": "1 C at 1.09 Å", "H8, H11, H14 and H16": "1 N at 1.03 Å, facing 1 O at 1.78 to 1.84 Å (N–H···O 162 to 179°)", "O1, O2 and O4": "1 S at 1.46 to 1.48 Å", "O3": "1 C at 1.21 Å", "N": "4 H at 1.03 Å", "S": "3 O (1 at 1.46, 1 at 1.47 and 1 at 1.48 Å) and 1 C at 1.80 Å", "Br": "1 C at 1.96 Å"}, "lowest_mixture_of_other_formulas": [{"formula": "H2O", "space_group": "R-3", "share_of_atoms": 0.343, "formation_energy_eV_per_atom": -1.067, "structure_is_from": "the Materials Project"}, {"formula": "C", "share_of_atoms": 0.243}, {"formula": "CH4", "space_group": "I-43m", "share_of_atoms": 0.214, "formation_energy_eV_per_atom": -0.258, "structure_is_from": "the Materials Project"}, {"formula": "NH4Br", "space_group": "P-43m", "share_of_atoms": 0.171, "formation_energy_eV_per_atom": -0.6, "structure_is_from": "the Materials Project"}, {"formula": "S", "share_of_atoms": 0.029}], "energy_above_that_mixture_meV_per_atom": 155}, "measured": ["Measured at an unlisted temperature: a = 7.245 Å, b = 7.005 Å, c = 13.243 Å and β = 104.70° (Acta Crystallographica E, 2010; COD 2226478). The relaxed volume is 4.4% smaller. In the measured cell, the relaxed fractional coordinates put every atom but H within 0.14 Å of its measured place, and every H within 0.28 Å. A measured place of H is often rough, above all where it was found with X-rays, which hardly see H and put it too near the atom that it is bonded to."], "notes_on_the_results": {"notes": ["DFT reaches this structure both by itself and after a learned potential has taken the relaxation's first steps. No distortion of lower symmetry was looked for, except any that an order of spins or orbitals brings, so the crystal may be unstable against one.", "The strongest bonds, judged by their lengths, form separate C₁₀H₁₄O₄SBr and NH₄ groups, and the shortest contact between those is H–O at 1.78 Å. Between atoms other than H it is O–N at 2.81 Å.", "No moments survive from a start with parallel spins.", "The band gap is indirect, from a point near k = (0.02, 0.45, −0.48) to the zone-boundary point k = (0, 0, 0.5). The least direct gap lies at a point near k = (0.01, 0.39, −0.46). Here k is in the reciprocal axes of the conventional cell."]}, "run_times": {"relaxation_and_ground_state": ["The learned potential PET-MAD, first guess at the structure, which DFT may not use (70 atoms): 30 s on 4 vCPUs (Intel Xeon).", "r²SCAN+rVV10 single point, 2 runs (70 atoms, 18 k-points, spin-polarised): 20 to 22 s each on 16 vCPUs (Intel Xeon).", "r²SCAN+rVV10 relaxation, 3 runs (70 atoms): from 25 s (72 k-points, 2 steps) to 55 s (18 k-points, 12 steps) on 16 vCPUs (Intel Xeon), summing to 2.0 min.", "r²SCAN+rVV10 single point with band energies, 3 runs (70 atoms, 18 k-points): from 21 s (bands at 23 k-points) to 33 s (bands at 70 k-points) on 16 vCPUs (Intel Xeon), summing to 83 s.", "Together these used 67 vCPU-minutes."]}}